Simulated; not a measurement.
{"formula": "Ba2TiOF6", "space_group": "Cc", "property": "spontaneous polarisation and its reversal", "method": {"name": "r²SCAN, by the Berry phase along a path from a relaxed non-polar structure, at 0 K", "program": "The DFT code, with our own scripts for that structure, the path, the branch and the barrier", "known_error": "In our tests on 22 ferroelectric phases, the polarisation at 0 K was typically 28% from the one measured at finite temperature and usually too high, by half or more in all five with barriers under 5 meV per atom. At worst it was 6.6 times the measured one in SrBi₂Ta₂O₉ and 3.5 times in Sn₂P₂S₆, or 1.9 and 2.3 times other published values, which we took up only after seeing those misses. No measurement tests the barrier or the field."}, "notes": ["The polarisation is the change from the reference, a non-polar structure halfway to the reversed crystal, on the one branch that the Berry phase follows over 7 points of a path from there to the crystal, which are interpolated and not relaxed. It is the charge that this route carries, and one that moves other atoms, or turns whole molecules, can give another size or the opposite sign.", "The components add as vectors along the cell's oblique axes, and so aren't projections.", "The reference was relaxed with its symmetry held, and is given with its own axes, origin and order of sites.", "The ideal field comes from the path's steepest slope of the energy against the polarisation, with the whole crystal turning over at once. Real crystals switch at far lower fields, by moving the walls between domains, if they don't break down first.", "The remaining notes are on the crystal's structure and ground state.", "In a wide-gap oxide of Ti, V, Nb, Ta, Mo or W, the gap in r²SCAN is typically 0 to 15% below the measured edge of absorption, by our tests."], "caution": "Some of these results are doubtful; see the notes after them.", "values": {"spontaneous_polarisation_μC_per_cm2": 36.1, "switching_barrier_upper_bound_meV_per_atom": 101, "polar_well_depth_upper_bound_meV_per_atom": 95.0, "ideal_switching_field_upper_bound_MV_per_cm": 87.8, "its_components_along_the_axes_μC_per_cm2": {"a": 41.7, "c": 38.5}, "quanta_between_branches_μC_per_cm2": {"a": 59.5, "c": 37.6}, "shifts_along_the_polarisation_Å": {"Ba1": 0.4, "Ba2": 0.51, "Ti": 0.58, "O": 0.48, "F1": -0.52, "F2": 0.29, "F3": 0.04, "F4": -0.47, "F5": 0.17, "F6": 0.49}, "reference_band_gap_eV": 3.62, "reference_energy_above_the_crystal_meV_per_atom": 95.0, "reference_structure": {"space_group": "C2/c", "cell": {"a": 11.59, "b": 9.202, "c": 7.317, "beta": 123.83}, "sites": [["Ba", "8f", 0.1617, 0.3576, 0.1658], ["Ti", "4e", 0, 0.0044, 0.25], ["O", "4a", 0, 0, 0], ["F", "4e", 0, 0.2196, 0.25], ["F", "4e", 0, 0.5247, 0.25], ["F", "8f", 0.1261, 0.1686, 0.8667], ["F", "8f", 0.2086, 0.0806, 0.4061]]}}, "structure": {"cell": {"a": 11.412, "b": 9.306, "c": 7.224, "beta": 126.72}, "sites": [["Ba", "4a", 0, 0.1204, 0], ["Ba", "4a", 0.2027, 0.3264, 0.6549], ["Ti", "4a", 0.3765, 0.0062, 0.5687], ["O", "4a", 0.372, 0.0629, 0.7931], ["F", "4a", 0.0016, 0.1457, 0.3716], ["F", "4a", 0.0582, 0.4053, 0.177], ["F", "4a", 0.1871, 0.0863, 0.8901], ["F", "4a", 0.2814, 0.1824, 0.3908], ["F", "4a", 0.3164, 0.4585, 0.0477], ["F", "4a", 0.4768, 0.1688, 0.2085]], "relaxed_in": "r²SCAN", "starting_structure": "a measured one from the Crystallography Open Database"}, "ground_state": {"method": "r²SCAN", "program": "dft", "energy_above_hull_meV_per_atom": 7, "magnetic_order": "none"}, "notes_on_the_results": {"notes": ["The shifts of the crystal's sites run from the reference to the crystal, and are measured from the mean of the F atoms. The largest shift in any direction is 1.28 Å, of F.", "The path has a hump, 67% of the way from the crystal to the reference. It may be far smaller or absent on a better path, and another route could be easier. Without the hump, the barrier would be the reference's own height.", "The path has a gap at every point that was calculated."]}, "run_times": {"this_property": ["r²SCAN relaxation, 2 runs (20 atoms, 32 k-points): 11 s (2 steps) and 83 s (18 steps) on 16 vCPUs (AMD EPYC).", "r²SCAN single point (20 atoms, 120 k-points): 9 s on 16 vCPUs (AMD EPYC).", "r²SCAN single point with band energies (20 atoms, 32 k-points, bands at 75 k-points): 7 s on 16 vCPUs (AMD EPYC).", "r²SCAN single point with band energies (20 atoms, 32 k-points, bands at 14 k-points): 18 s on 4 vCPUs (Intel Xeon).", "r²SCAN single point with Berry-phase polarisation, 7 runs (20 atoms, 4×4×4 k-mesh): 63 s to 1.7 min each on 4 vCPUs (Intel Xeon), summing to 11 min.", "Together these used 73 vCPU-minutes."]}}